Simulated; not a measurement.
{"formula": "La3MoO7", "space_group": "P2_12_12_1", "property": "surface energy and band edges", "of": {"face": "(0 1 1)", "terminations": ["2 O, with O at 0.15 Å, O at 0.30 Å, 2 O at 0.44 Å and 2 La at 0.76 Å beneath it as cut", "2 O, with O at 0.32 Å beneath it as cut"]}, "method": {"name": "r²SCAN+U (U = 2.7 eV on Mo) on a slab", "program": "dft"}, "notes": ["Those differ slightly, which adds to the error of any difference between the runs, and can by itself fail a check.", "The cut breaks 14.5 La–O (2.42 to 3.04 Å) and 1.9 Mo–O (1.97 to 2.08 Å) bonds per nm², for the two new faces together.", "The slab's two sides differ, so its energy and stress are their means, and any pair of numbers is in the order of the terminations.", "In the slab, the orbitals that have a U started from the crystal's own filling. The free atoms were slightly shaken. The outer ions' other fillings weren't searched, and one may lie lower.", "The slab is bare and stoichiometric. A learned potential (PET-OMat) chose its cut and starting positions, from which r²SCAN+U relaxed it, with its middle held.", "The remaining notes are on the crystal's structure and ground state.", "The gap in r²SCAN+U may be too narrow, but a U on Mo or W can also open a gap in a crystal that is really a metal.", "r²SCAN+U can choose the wrong magnetic order, or give one to a crystal that really has none.", "A U can give moments to a compound with one d electron that really has none, as it does the metal SrVO₃, and VO₂, whose ions really pair."], "caution": "Some of these results are doubtful; see the notes after them.", "structure": {"cell": {"a": 7.653, "b": 7.739, "c": 11.097}, "sites": [["La", "4a", 0.0293, 0.0093, 0.2462], ["La", "4a", 0.1918, 0.2537, 0.5198], ["La", "4a", 0.2014, 0.2446, 0.9655], ["Mo", "4a", 0.0028, 0.499, 0.7499], ["O", "4a", 0.0103, 0.7618, 0.3813], ["O", "4a", 0.0392, 0.7479, 0.118], ["O", "4a", 0.0757, 0.2555, 0.742], ["O", "4a", 0.1277, 0.5532, 0.6112], ["O", "4a", 0.1747, 0.9652, 0.6291], ["O", "4a", 0.1927, 0.5313, 0.8692], ["O", "4a", 0.2113, 0.9625, 0.8709]], "relaxed_in": "r²SCAN+U (U = 2.7 eV on Mo)", "starting_structure": "a calculated one from the Materials Project", "slab": {"atoms": 88, "thickness_A": 12.7, "surface_cell": {"a": 7.65, "b": 13.53, "gamma": 90.0}}}, "values": {"mean_surface_energy_J_per_m2": null, "ionisation_energy_eV": null, "electron_affinity_eV": null}, "ground_state": {"method": "r²SCAN+U", "program": "dft", "energy_above_hull_meV_per_atom": 0, "magnetic_order": "antiferromagnetic"}, "notes_on_the_results": {"notes": ["The slab, or the cell that it's set against, may not have kept the crystal's state of spins and orbitals. So its figures are unreliable, and none is given as a value."], "on_the_method": {"known_error": "None applies, since it gives no value."}}, "run_times": {"this_property": ["The learned potential PET-OMat, first guess at the structure, which DFT may not use (44 atoms): 12 s on 4 vCPUs (AMD EPYC).", "The learned potential PET-OMat, screening and relaxations of candidate slabs, 4 runs: from 3.1 min (at most 96 atoms, 1 face) to 11 min (at most 200 atoms, 6 faces) on 16 vCPUs (AMD EPYC), summing to 27 min.", "r²SCAN+U single point, 16 runs (spin-polarised): from 42 s (44 atoms, 24 k-points) to 13 min (132 atoms, 6 k-points, cell with vacuum) on 16 vCPUs (AMD EPYC), summing to 58 min.", "r²SCAN+U relaxation in a fixed cell, 10 runs (spin-polarised): from 95 s (44 atoms, 24 k-points, 6 steps) to 15 min (88 atoms, 6 k-points, cell with vacuum, 11 steps) on 16 vCPUs (AMD EPYC), summing to 72 min.", "r²SCAN+U relaxation in a fixed cell (132 atoms, 6 k-points, spin-polarised, cell with vacuum, 9 steps): 9.5 min on 32 vCPUs (Intel Xeon).", "r²SCAN+U single point with band energies, 4 runs (spin-polarised): from 36 s (44 atoms, 18 k-points, bands at 1 k-point) to 9.5 min (132 atoms, 6 k-points, bands at 17 k-points, cell with vacuum) on 16 vCPUs (AMD EPYC), summing to 28 min.", "HSE06 single point with band energies (44 atoms, 18 k-points, bands at 2 k-points, spin-polarised): 3.1 min on 32 vCPUs (AMD EPYC).", "PBEsol+U single point, 2 runs (44 atoms, 4 k-points, spin-polarised): 21 to 26 s each on 4 vCPUs (AMD EPYC).", "PBEsol+U search for the lowest filling of the orbitals (44 atoms, 4 k-points, spin-polarised, light settings): 6.9 min on 4 vCPUs (AMD EPYC).", "HSE06 single point with band energies (44 atoms, 18 k-points, bands at 2 k-points, spin-polarised): 15 min on 32 vCPUs (AMD EPYC).", "HSE06 single point, unfinished, 2 runs (88 atoms, 4 k-points, spin-polarised, cell with vacuum): 13 h each on 32 vCPUs (AMD EPYC).", "Together these used 865 vCPU-hours.", "These runs were for 5 cuts of its faces together."]}}